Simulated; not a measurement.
{"formula": "K5BiO", "space_group": "Immm", "property": "relaxed structure and formation energy", "method": {"name": "r²SCAN+rVV10", "program": "dft"}, "notes": ["The values with spin–orbit coupling rest on a further run, with no atom moved. All the others leave it out.", "The hull is built from a list of measured and predicted phases of these elements, in the same method. Most of those were relaxed by a learned potential and then loosely by DFT, which in a few left the potential's cell as it was.", "Without spin–orbit coupling, which lowers free atoms of Tl, Pb, Bi and Po, the cohesive energy is too high.", "A label such as K1 counts that element's sites, in the structure's order.", "The formation energy is relative to bcc K, rhombohedral Bi and O₂ molecules.", "Our list of phases has no other structure of this formula, so none was compared.", "Its two gaps alone don't show whether spin–orbit coupling has inverted the bands.", "Without spin–orbit coupling, the gap in r²SCAN+rVV10 of a compound of Pb, Bi or Po can be far wider than the real one, as it is in PbTe and Bi₂Te₃.", "With spin–orbit coupling a gap in r²SCAN+rVV10 is usually too narrow, unless the bands are inverted, so it needn't be nearer the real one than the gap without."], "caution": "Some of these results are doubtful; see the notes after them.", "structure": {"cell": {"a": 5.736, "b": 7.671, "c": 10.711}, "sites": [["K", "2a", 0, 0, 0], ["K", "8l", 0, 0.2533, 0.3502], ["Bi", "2d", 0.5, 0, 0.5], ["O", "2b", 0, 0.5, 0.5]], "relaxed_in": "r²SCAN+rVV10", "before_relaxation": {"source": "a calculated one from the Alexandria database", "space_group": "C2/c", "cell": {"a": 12.842, "b": 7.821, "c": 11.636, "beta": 116.79}, "sites": [["K", "4e", 0, 0.003, 0.25], ["K", "8f", 0.1371, 0.2537, 0.0661], ["K", "8f", 0.149, 0.2361, 0.5772], ["Bi", "4e", 0, 0.4988, 0.25], ["O", "4a", 0, 0, 0]]}}, "values": {"formation_energy_eV_per_atom": -0.764, "energy_above_hull_meV_per_atom": 46, "cohesive_energy_eV_per_atom": 2.19, "band_gap_eV": 0.21, "gap_is_direct": false, "least_direct_gap_eV": 0.35, "density_g_per_cm3": 2.96, "volume_Å3_per_atom": 33.66, "magnetic_order": "none", "formation_energy_with_spin_orbit_eV_per_atom": -0.758, "band_gap_with_spin_orbit_eV": 0.05, "least_direct_gap_with_spin_orbit_eV": 0.05, "dimensions_of_bonding": 3, "is_polar": false, "nearest_neighbours_Å": {"K–O": 2.48, "K–Bi": 3.82}, "neighbours": {"K1": "2 O at 2.87 Å (180° apart), 8 K at 3.79 Å and 2 Bi at 3.84 Å", "K2": "1 O at 2.48 Å, 7 K at 3.21 to 3.89 Å and 3 Bi (2 at 3.82 and 1 at 4.20 Å)", "Bi": "14 K (8 at 3.82, 2 at 3.84 and 4 at 4.20 Å)", "O": "6 K (4 at 2.48 and 2 at 2.87 Å) [OK₆ octahedron, uneven bonds, angles 81 to 99°]"}, "lowest_mixture_of_other_formulas": [{"formula": "K3Bi", "space_group": "P6_3/mmc", "share_of_atoms": 0.571, "formation_energy_eV_per_atom": -0.507, "structure_is_from": "the Materials Project"}, {"formula": "K2O", "space_group": "Fm-3m", "share_of_atoms": 0.429, "formation_energy_eV_per_atom": -1.214, "structure_is_from": "the Materials Project"}], "energy_above_that_mixture_meV_per_atom": 46}, "notes_on_the_results": {"notes": ["DFT reaches this structure both by itself and after a learned potential has taken the relaxation's first steps. No distortion of lower symmetry was looked for, except any that an order of spins or orbitals brings, so the crystal may be unstable against one.", "With a gap as narrow as this crystal's, r²SCAN+rVV10 can put the wrong valley lowest, as it does in Ge.", "The crystal's relaxation began in space group C2/c with 14 atoms in the primitive cell, and ended within 0.03 Å of the higher symmetry of space group Immm.", "No moments survive from a start with parallel spins.", "The band gap is indirect, from the zone-boundary point k = (0, 0, 1) to Γ. The least direct gap lies at Γ. Here k is in the reciprocal axes of the conventional cell."], "on_the_method": {"known_error": "On compounds with a large volume per atom in our tests, it missed measured formation enthalpies by 0.06 eV per atom and volumes by 1.7% on average. Its competing phases and elements may have used any of our builds. Put on one zero, their energies agreed within 0.13 meV per atom in nine of ten, but about one magnetic run in fifty ended in another state."}}, "run_times": {"relaxation_and_ground_state": ["The learned potential PET-MAD, first guess at the structure, which DFT may not use (14 atoms): 15 s on 4 vCPUs (AMD EPYC).", "r²SCAN+rVV10 single point, 9 runs: from 4 s (7 atoms, 72 k-points) to 34 s (14 atoms, 18 k-points, spin-polarised) on 4 vCPUs, summing to 2.1 min.", "r²SCAN+rVV10 relaxation, 5 runs: from 5 s (7 atoms, 75 k-points, 2 steps) to 67 s (14 atoms, 48 k-points, 6 steps) on 4 vCPUs, summing to 3.5 min.", "r²SCAN+rVV10 single point with band energies, 2 runs (7 atoms, 96 k-points): 6 s (bands at 102 k-points) and 7 s (bands at 8 k-points) on 4 vCPUs.", "r²SCAN+rVV10+SOC single point with band energies, 2 runs (7 atoms, 72 k-points): 14 s (bands at 11 k-points) and 22 s (with a search for the band edges over many further k-points) on 4 vCPUs.", "Together these used 27 vCPU-minutes."]}}